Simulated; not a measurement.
{"formula": "Rb3USb3Se8", "space_group": "R-3m", "property": "magnetic ground state among collinear orders", "method": {"name": "r²SCAN+rVV10", "program": "dft", "known_error": "On compounds of Ce, Yb and the actinides in our tests, it told rightly whether a magnet has a net moment or is an antiferromagnet in 29 of 41, and gave moments to 30 of 43 that have no magnetic order. Its competing phases and elements may have used any of our builds. Put on one zero, their energies agreed within 0.13 meV per atom in nine of ten, but about one magnetic run in fifty ended in another state."}, "notes": ["The moments are spins alone, and a site's is that within a sphere whose radius is about 0.4 of its atom's shortest bond.", "A label such as Se2 counts that element's sites, in the structure's order.", "The values with spin–orbit coupling rest on a further run, with no atom moved and the spins started along c. All the others leave it out. A small change in an actinide's spin doesn't show that the coupling matters little.", "A partly filled 5f shell has several states in r²SCAN, and a calculation can end in one that is up to 0.1 eV per atom above the lowest, with another gap and another ranking of the magnetic orders.", "The moments on uranium are the spins alone, without the orbital moment, which opposes the spin and is usually as large or larger. The real moments on uranium, and their order, may be quite different, or they may vanish.", "The fillings of the 5f orbitals in these states weren't compared, so some of the difference between them may not be a coupling of the spins.", "r²SCAN puts the filled 5f levels of uranium too high and the empty ones too low, so the real gap may be much wider than r²SCAN's.", "With spin–orbit coupling a gap in r²SCAN+rVV10 is usually too narrow, so it needn't be nearer the real one than the gap without."], "caution": "Some of these results are doubtful; see the notes after them.", "values": {"magnetic_order": "antiferromagnetic", "kind_of_order_is_decided_in_this_method": true, "net_moment_μB_per_formula_unit": 0.0, "site_moments_μB": {"U": [1.97, -1.97], "Se2": [0.03, -0.03]}, "with_spin_orbit": {"sizes_of_spin_moments_μB": {"U": 1.83}}, "without_it_on_the_same_k_points": {"sizes_of_spin_moments_μB": {"U": 1.97}}, "list_of_orders": [{"order": "the ground state's order (spins opposed in 2/3 of the U–U pairs at 8.36 Å and 2/3 at 9.36 Å)", "energy_meV_per_magnetic_atom": -26}, {"order": "spins opposed in 2/3 of the U–U pairs at 8.36 Å and 1/3 at 9.36 Å", "energy_meV_per_magnetic_atom": -25}, {"order": "spins opposed in none of the U–U pairs at 8.36 Å and all at 9.36 Å", "energy_meV_per_magnetic_atom": -0.1}, {"order": "parallel spins", "energy_meV_per_magnetic_atom": 0}]}, "structure": {"cell": {"a": 8.349, "c": 24.1}, "sites": [["Rb", "9d", 0.5, 0, 0.5], ["U", "3a", 0, 0, 0], ["Sb", "9e", 0.5, 0, 0], ["Se", "6c", 0, 0, 0.2667], ["Se", "18h", 0.1649, 0.8351, 0.0648]], "relaxed_in": "r²SCAN+rVV10", "starting_structure": "a calculated one from the Alexandria database"}, "ground_state": {"method": "r²SCAN+rVV10", "program": "dft", "energy_above_hull_meV_per_atom": 27}, "notes_on_the_results": {"notes": ["By their coarse meshes of k-points, the list's energies can be several meV off.", "Spins are opposed in 2/3 of the U–U pairs at 8.35 Å and in 2/3 at 9.37 Å. The spins form alternating (012) layers, 6.2 Å apart. With its spins parallel, the net moment is 2.00 μB per formula unit, which counts the spin outside the spheres too.", "This is the lowest state found from five collinear starts. The list's distances and energies, per U, are from rougher runs with fewer k-points, on the structure relaxed from parallel spins. With the two compared states relaxed and with the full k-points, this state lies 29 meV per U below parallel spins. The list leaves out the state without moments, which lies at +1331.", "In its magnetic order, a distortion shifts atoms by up to 0.02 Å, which is averaged out in the structure that is given. Before that averaging, U has 6 Se (4 at 2.84 and 2 at 2.87 Å).", "The ground state's band edges weren't searched for again with spin–orbit coupling, so its gap with that may be too wide."]}}